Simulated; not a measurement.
{"formula": "GaTi3N2", "space_group": "P6_3/mmc", "property": "surface energy and work function", "of": {"face": "(0 0 0 1)", "terminations": ["Ga, with Ti at 2.16 Å beneath it as cut", "Ti, with N at 1.12 Å beneath it as cut"]}, "method": {"name": "r²SCAN on a slab", "program": "dft", "known_error": "In our r²SCAN tests, work functions were 0.2 eV too low on average and up to 0.7 (37 faces of 16 crystals), and five elements' mean surface energies within 21% of measurement; compounds' are untested."}, "notes": ["The surface stress is rough: in our test on one face of a metal, it went from 0.8 to 1.9 N/m with the mesh and the thickness.", "The cut breaks 38.5 Ga–Ti (2.77 Å) bonds per nm², for the two new faces together.", "The slab's two sides differ, so its energy and stress are their means, and any pair of numbers is in the order of the terminations.", "The slab is bare and stoichiometric. A learned potential (PET-OMat) chose its cut and starting positions, from which r²SCAN relaxed it, with its middle held. A reconstruction may have been missed, and no other thickness was tried."], "structure": {"cell": {"a": 2.998, "c": 18.118}, "sites": [["Ga", "2b", 0, 0, 0.25], ["Ti", "2a", 0, 0, 0], ["Ti", "4f", "1/3", "2/3", 0.1308], ["N", "4f", "1/3", "2/3", 0.5687]], "relaxed_in": "r²SCAN", "starting_structure": "a calculated one from the Open Quantum Materials Database", "slab": {"atoms": 12, "thickness_A": 18.1, "surface_cell": {"a": 3.0, "b": 3.0, "gamma": 120.0}}}, "values": {"mean_surface_energy_J_per_m2": 2.48, "work_function_eV": [4.28, 4.81], "mean_tensile_surface_stress_averaged_over_directions_N_per_m": 1.3, "outer_atoms_move_out_from_slab_middle_A": [{"Ga": 0.01}, {"Ti": -0.06}]}, "ground_state": {"method": "r²SCAN", "program": "dft", "energy_above_hull_meV_per_atom": 21, "magnetic_order": "none"}, "run_times": {"this_property": ["The learned potential PET-OMat, first guess at the structure, which DFT may not use (12 atoms): 9 s on 4 vCPUs (Intel Xeon).", "The learned potential PET-OMat, screening and relaxations of candidate slabs, 4 runs: from 25 s (at most 112 atoms, 1 face) to 3.5 min (at most 112 atoms, 13 faces) on 16 vCPUs, summing to 6.4 min.", "r²SCAN relaxation in a fixed cell (48 atoms, 26 k-points, cell with vacuum, 6 steps): 4.9 min on 4 vCPUs (Intel Xeon Platinum 8488C).", "r²SCAN relaxation in a fixed cell (48 atoms, 26 k-points, cell with vacuum, 6 steps): 85 s on 16 vCPUs (AMD EPYC).", "r²SCAN single point, 2 runs (48 atoms, 57 k-points, cell with vacuum): 35 s to 4.8 min each on 16 vCPUs.", "r²SCAN single point, 3 runs (12 atoms): from 32 s (1,444 k-points) to 2.0 min (1,482 k-points) on 4 vCPUs (Intel Xeon), summing to 3.7 min.", "r²SCAN relaxation in a fixed cell (12 atoms, 169 k-points, cell with vacuum, 4 steps): 12 s on 16 vCPUs (AMD EPYC).", "r²SCAN single point (12 atoms, 361 k-points, cell with vacuum): 25 s on 4 vCPUs (AMD EPYC).", "Together these used 4.2 vCPU-hours.", "These runs were for 3 cuts of its faces together."]}}